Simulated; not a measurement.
{"formula": "Rb2NaLaBr6", "space_group": "P2_1/c", "property": "relaxed structure and formation energy", "method": {"name": "r²SCAN+rVV10", "program": "dft"}, "notes": ["A learned potential took the relaxation's first steps, and DFT finished it. No distortion of lower symmetry was looked for, except any that an order of spins or orbitals brings, so the crystal may be unstable against one.", "The hull is built from a list of measured and predicted phases of these elements, in the same method. Most of those were relaxed by a learned potential and then loosely by DFT, which in a few left the potential's cell as it was.", "A label such as Br1 counts that element's sites, in the structure's order.", "The formation energy is relative to bcc Rb, bcc Na, double hcp La and solid Br₂.", "The gap of a halide in r²SCAN+rVV10 is typically 25 to 35% too narrow, by our tests."], "structure": {"cell": {"a": 7.684, "b": 8.223, "c": 13.498, "beta": 123.81}, "sites": [["Rb", "4e", 0.2207, 0.0789, 0.749], ["Na", "2a", 0, 0, 0], ["La", "2d", 0.5, 0, 0.5], ["Br", "4e", 0.1402, 0.1938, 0.4521], ["Br", "4e", 0.2645, 0.697, 0.4532], ["Br", "4e", 0.3435, 0.0202, 0.2475]], "relaxed_in": "r²SCAN+rVV10", "before_relaxation": {"source": "a calculated one from the Alexandria database", "space_group": "P2_1/c", "cell": {"a": 7.999, "b": 8.363, "c": 13.874, "beta": 124.4}, "sites": [["Rb", "4e", 0.2252, 0.0679, 0.7476], ["Na", "2a", 0, 0, 0], ["La", "2d", 0.5, 0, 0.5], ["Br", "4e", 0.1565, 0.1985, 0.4528], ["Br", "4e", 0.2564, 0.7082, 0.4519], ["Br", "4e", 0.3454, 0.0241, 0.2511]]}}, "values": {"formation_energy_eV_per_atom": -2.077, "energy_above_hull_meV_per_atom": 39, "cohesive_energy_eV_per_atom": 3.67, "band_gap_eV": 4.66, "gap_is_direct": true, "least_direct_gap_eV": 4.66, "density_g_per_cm3": 3.81, "volume_Å3_per_atom": 35.43, "magnetic_order": "none", "dimensions_of_bonding": 3, "is_polar": false, "nearest_neighbours_Å": {"Na–Br": 2.89, "La–Br": 2.92, "Rb–Br": 3.42}, "neighbours": {"Rb": "8 Br at 3.42 to 3.88 Å [1 more Br at 4.44 Å]", "Na": "6 Br (2 at 2.89, 2 at 2.93 and 2 at 2.95 Å) [NaBr₆ octahedron]", "La": "6 Br (2 at 2.92, 2 at 2.93 and 2 at 2.94 Å) [LaBr₆ octahedron]", "Br1": "1 La at 2.94 Å, 1 Na at 2.95 Å and 3 Rb (1 at 3.42, 1 at 3.64 and 1 at 3.82 Å)", "Br2": "1 Na at 2.93 Å, 1 La at 2.93 Å and 3 Rb (1 at 3.44, 1 at 3.66 and 1 at 3.88 Å)", "Br3": "1 Na at 2.89 Å, 1 La at 2.92 Å and 2 Rb at 3.42 and 3.43 Å"}, "lowest_mixture_of_other_formulas": [{"formula": "Rb2LaBr5", "space_group": "Pnma", "share_of_atoms": 0.8, "formation_energy_eV_per_atom": -2.195, "structure_is_from": "the Materials Project"}, {"formula": "NaBr", "space_group": "Fm-3m", "share_of_atoms": 0.2, "formation_energy_eV_per_atom": -1.8, "structure_is_from": "the Materials Project"}], "energy_above_that_mixture_meV_per_atom": 39}, "notes_on_the_results": {"notes": ["Through its 6 Br, Na shares corners with 6 La. Through its 6 Br, La shares corners with 6 Na. That count leaves out Rb.", "Another structure of this formula, one built by analogy with a form of Rb₂NaYBr₆, in space group Fm-3m, lies 43 meV per atom above the crystal.", "No moments survive from a start with parallel spins.", "The band gap is direct, at a point near k = (0.02, 0.28, −0.17). The conduction bands are as low at Γ, to within 0.01 eV. Here k is in the reciprocal axes of the conventional cell."], "on_the_method": {"known_error": "On compounds with a large volume per atom in our tests, it missed measured formation enthalpies by 0.06 eV per atom and volumes by 1.7% on average. Its competing phases and elements may have used any of our builds. Put on one zero, their energies agreed within 0.13 meV per atom in nine of ten, but about one magnetic run in fifty ended in another state."}}, "run_times": {"relaxation_and_ground_state": ["The learned potential PET-MAD, first guess at the structure, which DFT may not use (20 atoms): 10 s on 4 vCPUs (Intel Xeon).", "r²SCAN+rVV10 single point (20 atoms, 18 k-points, spin-polarised): 6 s on 16 vCPUs (AMD EPYC).", "r²SCAN+rVV10 relaxation, 2 runs (20 atoms): 7 s (18 k-points, 6 steps) and 13 s (60 k-points, 2 steps) on 16 vCPUs.", "r²SCAN+rVV10 single point with band energies, 3 runs (20 atoms, 18 k-points): from 8 s (bands at 44 k-points) to 15 s (bands at 56 k-points) on 16 vCPUs (AMD EPYC), summing to 31 s.", "Together these used 16 vCPU-minutes."]}}